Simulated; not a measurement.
{"property": "adsorption energy beyond DFT", "adsorbate": "N", "adsorbate_name": "nitrogen atom", "adsorbate_formula": "N", "surface": "bare Ta(110)", "series": ["Adsorption of single atoms on bare Ta(110), changing the element", "Adsorption of NHx on bare Ta(110), changing the number of H", "Adsorption of N on the close-packed faces of bare metals, changing the metal"], "definition": "The energy of the slab with one adsorbate, less those of the relaxed clean slab and the free adsorbate, so that a negative one means binding. It has no zero-point, thermal or spin–orbit term.", "slab": "The slab was cut from the bulk crystal, with 4 atomic layers. The lowest 2 are held at the bulk's places. Its cell has 64 Ta, and one adsorbate on one side, which is 0.81 per nm².", "structures": "A value beyond DFT is from single points on r²SCAN+rVV10's lattice and structures, and not at its own minimum. The structure with the adsorbate is the lowest found in which it stays whole, from poses that learned potentials proposed. It is bonded to 5 Ta of the surface.", "methods": {"RPA": "Exact exchange and the RPA's correlation on PBEsol's orbitals, with PAW, cutoffs of 570 eV for the orbitals and 200 eV for the response, and the DFT code's own corrections for that cutoff and for the mesh. It takes the whole slab, without spin, in a cell 20 Å high, with a shifted 2×2 mesh, and the free adsorbate in a box, spin-polarised, with 3 unpaired electrons. The slab has Fermi–Dirac smearing of 0.1 eV.", "the functionals": "Plane-wave PAW DFT, with a dipole correction and Gaussian smearing of 0.2 eV, extrapolated to none. r²SCAN+rVV10 relaxed the slabs at a cutoff of 570 eV with a shifted 3×3 mesh. rev-vdW-DF2, vdW-DF2 and RPBE each relaxed the lowest structure and its references again, with no search of its own (so a looser form may be lower in it) and with the slab scaled to its own lattice, at 510 eV (570 for vdW-DF2). The free adsorbate is in a box, at Γ with 0.01 eV of smearing. The DFT code's cutoffs are the middle of a smooth edge, and its single points have its search for lower electronic states. The slab's runs have no spin, and that with the adsorbate was tested for a magnetic state."}, "known_errors": {"beyond DFT": "This sort of face and adsorbate is unchecked against measurements. Against 14 measured energies of H, O, I, CH₃, CO and NO on late transition metals, RPA erred by 0.12 eV (6%) on average, which met our marks; r²SCAN+rVV10 erred by 0.54 eV (27%) in the same cases. In tests of convergence alone, a finer mesh or a higher response cutoff moved the RPA by 0.01 eV (1%) on average.", "the functionals": "Against 21 measured energies of atoms, CH₃, CO and NO on late transition metals, most at a higher coverage than ours, r²SCAN+rVV10 failed our check. It missed them by 0.55 eV on average (23% of their mean), always binding too strongly, and changes between like cases by 0.14 eV (38%). The other methods' errors in the energies were 20% in rev-vdW-DF2, 8% in vdW-DF2 and 8% in RPBE. For CO and NO alone r²SCAN+rVV10's error was 51%, and it put CO on another site on 4 of 5 metals where it is measured on top. Against the RPA on its own structures, on Cu, Ru, Mo and TiN, r²SCAN+rVV10 bound molecules more strongly by 0.42 eV on average (44%, in 38 cases), and atoms and radicals by 0.45 eV (12%, in 17). rev-vdW-DF2 did so by 21% and 13%. In 70 random cases, two searches that were at least as thorough as this one differed by over 0.05 eV in five (by up to 1.2 eV, or about 50%), and in a sixth only one of them found a minimum with the molecule whole. So a lower structure is missed in a few per cent or more. In 25 cases, 1.3 to 2 times the area moved the energy by 0.02 eV on average (1%), and 0.19 at most. On ten metallic faces two more held layers moved CO's and O's energies by 0.06 eV on average (2%), and by 0.13 at most."}, "adsorption_energy_eV": {"RPA": -7.83, "r²SCAN+rVV10": -8.27, "rev-vdW-DF2": -8.23, "vdW-DF2": -7.75, "RPBE": -7.75}, "agreement": "All the methods agree on the sign.", "structure": {"about": "In Å, from the slab's nearest atom, with z along the outward normal.", "cell_ang": [[11.41, 0.0, 0.0], [-3.803, 10.757, 0.0], [0.0, 0.0, 24.0]], "adsorbate": ["N -1.16 -1.64 0.18"], "nearest_atoms_of_the_slab": ["Ta 0.00 0.00 0.00", "Ta -2.32 -3.28 0.00", "Ta 0.64 -2.92 -0.11", "Ta -2.96 -0.37 -0.11", "Ta -1.16 -1.64 -2.26", "Ta -4.01 -1.67 -2.32", "Ta -2.08 1.05 -2.32", "Ta 1.69 -1.61 -2.32", "Ta -0.24 -4.34 -2.32", "Ta -1.20 2.48 -0.08"]}, "run_times": ["the RPA on PBEsol's orbitals, in the DFT code, 2 runs (64 to 65 atoms): 193 to 203 s each on one H200.", "the RPA on PBEsol's orbitals, for the free adsorbate, in the DFT code (1 atoms): 12 s on one H200."]}